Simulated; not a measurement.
{"property": "how strain changes a hop's barrier", "host": "rutile SnO2", "formula": "SnO2", "defect": "an interstitial F", "symbol": "F_i", "method": "Plane-wave PAW DFT, in a supercell of 120 sites with one k-point away from Γ, Gaussian smearing of 0.01 eV and no symmetry, at 0 K and without vibrations, dispersion or spin–orbit coupling. The starts are the lowest form and the highest saddle of the lowest path for long-range travel that a search with elastic bands had found in r²SCAN, without strain and with an older build. r²SCAN relaxed the atoms to 0.005 eV/Å without strain, and to 0.01 at each strain of the series. The saddle, to twice those forces, came from a minimum-mode search that tested its curvature and order once but not its ends, and was mostly followed by relaxations across that mode and our own Newton steps along it. HSE06 and PBEsol each moved the atoms again, without strain. Each method has its own lattice and elastic constants, and its cutoff's middle is 570 eV in r²SCAN, 510 eV in HSE06 and 510 eV in PBEsol. Each relaxed cell was searched for lower electronic states. A strained one starts from the unstrained structure and magnetic order, so another form may come lower under strain. Dipoles come from the stress less the perfect supercell's, averaged over the defect's own symmetry. Charged formation energies have Kumagai and Oba's correction, with r²SCAN's static permittivity and its slope in the strain. Their dipoles take the band edge's own slope, in place of the program's estimated offset. A barrier is a plain difference of energies.", "known_error": "This kind missed its check against measurements. The main methods missed five measured migration volumes, all small, by 93% of their mean size on average. Only one was in a host with a gap, germanium, where r²SCAN has the right sign but over twice the size. No saddle's anisotropy was checked. A migration volume can depend on the supercell's size, mostly in oxides and Ge. In r²SCAN a larger supercell changed 13 of 77 migration volumes by over 10% and 0.5 Å³, with a median of 19% among those. Ten of them were among the 32 in oxides, and two among the five in Ge.", "definitions": "Strain and stress are positive in tension. The conventional cell's a lies along x and its b in the plane of x and y, and tensors are listed as xx, yy, zz, yz, xz and xy. The elastic dipole is minus the formation energy's slope in the strain, with the atoms' chemical potentials fixed. The relaxation volume is that energy's slope in the pressure, where 1 Å³ is 6.24 meV/GPa. It's the crystal's change of volume at a fixed number of sites. An atom's listed neighbours are only its nearest, and may leave out bonds that are over about a tenth longer. A charged defect's values depend on where its electrons go, and have the Fermi level tied to the valence band's top unless they name the conduction band. Where a strain splits either edge, dipoles and slopes take its mean. The barrier is the saddle's energy over the lowest form's, which needn't lie beside it, and leaves out the defect's formation. The migration dipole is the saddle's less the mean over the lowest form's orientations, and a positive migration volume means that pressure raises the barrier. Under biaxial strain the crystal is a film on the named plane with a free face, and under uniaxial stress a bar along the named direction with free sides, both by linear elasticity. Slopes are for the printed orientation under each equivalent plane or direction. The series takes at each sign the one that lowers the energy most, as if the defect could turn, and does so for the form and the saddle separately, so it gives the easiest copy of this hop, which needn't be enough for long-range travel. The barrier's slopes hold only while a strain splits the lowest form's orientations by less than kT.", "notes": ["This charge needn't be the stable one at a given Fermi level.", "Without strain, one such path runs only along one line, or any equivalent one, and the search found none as low that spreads further."], "host_crystal": {"space_group": "P4_2/mnm", "a_b_c_Å": {"r²SCAN": [4.76, 4.76, 3.201], "HSE06": [4.755, 4.755, 3.188], "PBEsol": [4.769, 4.769, 3.212]}, "volume_per_atom_Å3": {"r²SCAN": 12.08, "HSE06": 12.01, "PBEsol": 12.18}, "bulk_modulus_GPa": {"r²SCAN": 203, "HSE06": 206, "PBEsol": 187}, "elastic_constants_in_r²SCAN_GPa": {"C11": 255, "C12": 174, "C13": 152, "C33": 437, "C44": 100, "C66": 205}, "band_gap_eV": {"r²SCAN": 1.78, "HSE06": 2.94, "PBEsol": 0.92}, "gap_under_pressure_meV_per_GPa": {"r²SCAN": 53.5, "HSE06": 55.0, "PBEsol": 53.6}}, "lowest_form": {"charge": -1, "net_spin_μB": 0, "structure_in_r²SCAN": {"point_group_within_0.1_Å": "1", "in_words": "One F lies between the sites, with 2 Sn at 2.25 to 2.28 Å, 4 O at 2.28 to 2.38 Å and 2 Sn at 2.57 to 2.63 Å. One O has 3 Sn at 2.03 to 2.13 Å and 1 F at 2.28 Å, and lies 0.55 Å from a site of O, which in the perfect crystal has 3 neighbours at a mean 2.06 Å. The host's other largest moves are O by 0.49 Å and O by 0.39 Å.", "nearest_atoms_Å": ["O -0.86 0.56 0.49", "F 0.86 -0.56 -0.49", "Sn -1.43 -0.68 1.99", "Sn 0.97 1.57 0.32", "Sn -1.28 -0.70 -1.18", "O 2.25 1.08 -1.32", "O -0.17 -2.48 -1.29", "O 2.67 -1.84 0.40", "Sn 3.33 -0.68 -1.22", "Sn 0.99 -3.06 0.33"]}, "Bader_charges_and_volumes_in_r²SCAN": "F -0.83 e and 10.3 Å³; O -1.27 e and 11.7 Å³; the perfect host's O -1.31 e and 13.2 Å³; the perfect host's Sn +2.63 e and 9.9 Å³", "elastic_dipole_eV": {"r²SCAN": [2.5, 2.7, 3.7, 0.0, -1.8, 0.0], "HSE06": [2.7, 2.9, 3.7, 0.0, -2.0, 0.0], "PBEsol": [1.9, 2.0, 3.1, 0.0, -1.3, 0.0]}, "relaxation_volume_Å3": {"r²SCAN": 2.2, "HSE06": 2.3, "PBEsol": 1.9}, "relaxation_volume_with_the_Fermi_level_at_the_conduction_band_Å3": {"r²SCAN": -6.4, "HSE06": -6.5, "PBEsol": -6.7}}, "saddle": {"charge": -1, "net_spin_μB": 0, "structure_in_r²SCAN": {"point_group_within_0.1_Å": "m", "in_words": "One F lies between the sites, with 1 Sn at 2.16 Å, 6 O at 2.27 to 2.52 Å and 1 Sn at 2.35 Å. One O has 3 Sn at 2.09 to 2.10 Å and 1 F at 2.27 Å, and lies 0.57 Å from a site of O, which in the perfect crystal has 3 neighbours at a mean 2.06 Å. The host's other largest moves are O by 0.54 Å.", "nearest_atoms_Å": ["O -0.69 -0.90 0.00", "F 0.69 0.90 0.00", "Sn -1.67 0.95 0.00", "Sn 0.58 -1.39 1.59", "Sn 0.58 -1.39 -1.59", "Sn 2.85 1.00 0.00", "O 1.86 2.87 0.00", "O 2.17 -0.06 1.68", "O 2.17 -0.06 -1.68", "O -0.90 1.98 -1.63", "O -0.90 1.98 1.63"]}, "Bader_charges_and_volumes_in_r²SCAN": "F -0.83 e and 10.2 Å³; O -1.25 e and 11.5 Å³", "elastic_dipole_eV": {"r²SCAN": [0.6, 6.0, 4.8, 0.0, 0.0, 2.2], "HSE06": [0.9, 6.2, 4.9, 0.0, 0.0, 2.0], "PBEsol": [0.5, 5.0, 4.1, 0.0, 0.0, 2.1]}, "relaxation_volume_Å3": {"r²SCAN": 2.8, "HSE06": 2.9, "PBEsol": 2.5}, "relaxation_volume_with_the_Fermi_level_at_the_conduction_band_Å3": {"r²SCAN": -5.8, "HSE06": -5.9, "PBEsol": -6.0}}, "hop": {"largest_moves_between_its_ends": "F by (0.0, 0.0, -1.5) Å", "barrier_eV": {"r²SCAN": 0.1, "HSE06": 0.08, "PBEsol": 0.11}, "migration_dipole_eV": {"r²SCAN": [-2.0, 3.3, 1.1, 0.0, 0.0, 2.2], "HSE06": [-1.9, 3.3, 1.1, 0.0, 0.0, 2.0], "PBEsol": [-1.5, 3.0, 1.0, 0.0, 0.0, 2.1]}, "migration_volume_Å3": {"r²SCAN": 0.6, "HSE06": 0.6, "PBEsol": 0.7}, "slopes_of_the_barrier": {"meV_per_%_of_biaxial_strain": {"(0 0 1)": {"r²SCAN": -6, "HSE06": -6, "PBEsol": -8}}, "meV_per_%_of_strain_under_uniaxial_stress": {"[1 0 0]": {"r²SCAN": 41, "HSE06": 40, "PBEsol": 35}, "[0 1 0]": {"r²SCAN": -44, "HSE06": -43, "PBEsol": -38}}}, "classical_rates_with_an_assumed_prefactor_of_1e13_per_s": {"at_400_°C": "A method's barrier is under 3 kT, so such a rate doesn't apply."}}, "agreement_of_the_methods": "Each of the defect's volumes and slopes has 3 methods. Of the 7 that aren't close to zero, they agree on every sign, and their range is a median 12% of the largest size.", "series_in_r²SCAN": {"hydrostatic_pressure": {"volume_change_%": [-1.5, 0.0, 1.5], "pressure_GPa": [3.18, 0.0, -2.92], "lowest_form": {"mean_distance_from_F_to_its_2_nearest_Sn_Å": [2.293, 2.265, 2.253]}, "saddle": {"mean_distance_from_F_to_its_2_nearest_Sn_Å": [2.237, 2.256, 2.285]}, "barrier_eV": [0.115, 0.103, 0.091]}, "biaxial_strain_on_(0 0 1)": {"strain_%": [-2.0, -1.0, 0.0, 1.0, 2.0], "stress_GPa": [-6.9, -3.34, 0.0, 3.11, 6.0], "volume_change_per_unit_strain": 1.31, "lowest_form": {"mean_distance_from_F_to_its_2_nearest_Sn_Å": [2.363, 2.292, 2.265, 2.253, 2.243]}, "saddle": {"mean_distance_from_F_to_its_2_nearest_Sn_Å": [2.216, 2.231, 2.256, 2.289, 2.312]}, "barrier_eV": [0.12, 0.109, 0.103, 0.097, 0.091]}, "uniaxial_stress_along_[1 0 0]_unless_another_is_named": {"strain_%": [-1.0, 0.0, 1.0], "stress_GPa": [-1.27, 0.0, 1.29], "volume_change_per_unit_strain": 0.26, "lowest_form": {"direction": ["[1 0 0]", null, "[0 1 0]"], "mean_distance_from_F_to_its_2_nearest_Sn_Å": [2.293, 2.265, 2.285]}, "saddle": {"direction": ["[1 0 0]", null, "[0 1 0]"], "mean_distance_from_F_to_its_2_nearest_Sn_Å": [2.222, 2.256, 2.227]}, "barrier_eV": [0.063, 0.103, 0.06]}}, "run_times": ["r²SCAN relaxation and search for lower states of the perfect supercell, in the DFT code (120 atoms): 69 s on 8 vCPUs (AMD EPYC).", "r²SCAN relaxation and search for lower states, in the DFT code (121 atoms): 116 s on 8 vCPUs (AMD EPYC).", "r²SCAN relaxations and searches for lower states under strain of the perfect supercell, in the DFT code, 4 runs (120 atoms): 148 to 257 s each on 8 vCPUs (AMD EPYC, Intel Xeon).", "r²SCAN relaxations and searches for lower states under strain, in the DFT code (121 atoms): 595 s on 8 vCPUs (AMD EPYC).", "r²SCAN saddle search and search for lower states, in the DFT code (121 atoms): 775 s on 8 vCPUs (AMD EPYC).", "r²SCAN saddle searches and searches for lower states under strain, in the DFT code (121 atoms): 985 s on 8 vCPUs (AMD EPYC).", "HSE06 relaxation and search for lower states of the perfect supercell, in the DFT code (120 atoms): 27 s on one H200.", "HSE06 relaxation and search for lower states, in the DFT code (121 atoms): 23 s on one H200.", "HSE06 saddle search and search for lower states, in the DFT code (121 atoms): 27 s on one H200.", "PBEsol relaxation and search for lower states of the perfect supercell, in the DFT code (120 atoms): 44 s on 8 vCPUs (AMD EPYC).", "PBEsol relaxation and search for lower states, in the DFT code (121 atoms): 58 s on 8 vCPUs (AMD EPYC).", "PBEsol saddle search and search for lower states, in the DFT code (121 atoms): 74 s on 8 vCPUs (AMD EPYC)."]}